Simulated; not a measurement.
{"series": "AlN with 8 Mg on cation sites and 8 X on cation sites, in a cell of 48 formula units, as a film at -1% strain", "what_changes": "the element X", "about": "These values are gathered from the members' own records, and the series may have further members that aren't given here. A pair of members is compared in the methods that have both. The methods disagree on it if two put it in opposite orders, each by more than any stated margin, and it's otherwise too close to tell if one is within that margin. Signs are counted likewise. A percentage is null where the mean size is within the margin. Agreement between methods doesn't show that they're right.", "quantities": [{"quantity": "the wurtzite phase's gap, in eV", "methods_and_checks": ["DFT, from structures that the learned potential PET-MAD proposed. Each semilocal functional has its own relaxations, and any other method is a single point on those of r²SCAN+rVV10. A film is a bulk cell, strained from its own composition's stress-free wurtzite phase. The gap counts a defect's level. The nearest checks against measurements follow. The HSE06 gap, against AlScN, AlBN, AlYN and ZnMgO films: 12% off on 13 values (mark 10%); the changes are 39% off; 7 of 8 go the right way. This missed our marks."], "members": [{"member": "Ti", "r²SCAN+rVV10": 1.79, "r²SCAN": 1.79, "PBEsol": 1.53, "LDA": 1.51, "HSE06": 2.7}, {"member": "Zr", "r²SCAN+rVV10": 2.43, "r²SCAN": 2.45, "PBEsol": 2.06, "LDA": 2.04, "HSE06": 3.23}, {"member": "Hf", "r²SCAN+rVV10": 2.69, "r²SCAN": 2.71, "PBEsol": 2.27, "LDA": 2.26, "HSE06": 3.45}, {"member": "Si", "r²SCAN+rVV10": 3.56, "r²SCAN": 3.56, "PBEsol": 2.88, "LDA": 3.12, "HSE06": 4.37}], "agreement": {"margin": 0.03, "all methods": {"on_each_member's_sign": {"agree": 4, "disagree": 0}, "on_each_pair's_order": {"agree": 6, "disagree": 0}}, "r²SCAN against r²SCAN+rVV10": {"on_each_member's_sign": {"agree": 4, "disagree": 0}, "on_each_pair's_order": {"agree": 6, "disagree": 0}, "mean_difference": 0.01, "mean_absolute_difference_as_percent_of_the_mean_size": 0.4, "mean_absolute_difference_in_changes_between_members_as_percent_of_their_mean_size": 1.4}, "PBEsol against r²SCAN+rVV10": {"on_each_member's_sign": {"agree": 4, "disagree": 0}, "on_each_pair's_order": {"agree": 6, "disagree": 0}, "mean_difference": -0.433, "mean_absolute_difference_as_percent_of_the_mean_size": 16.5, "mean_absolute_difference_in_changes_between_members_as_percent_of_their_mean_size": 23.5}, "LDA against r²SCAN+rVV10": {"on_each_member's_sign": {"agree": 4, "disagree": 0}, "on_each_pair's_order": {"agree": 6, "disagree": 0}, "mean_difference": -0.385, "mean_absolute_difference_as_percent_of_the_mean_size": 14.7, "mean_absolute_difference_in_changes_between_members_as_percent_of_their_mean_size": 9.3}, "HSE06 against r²SCAN+rVV10": {"on_each_member's_sign": {"agree": 4, "disagree": 0}, "on_each_pair's_order": {"agree": 6, "disagree": 0}, "mean_difference": 0.82, "mean_absolute_difference_as_percent_of_the_mean_size": 31.3, "mean_absolute_difference_in_changes_between_members_as_percent_of_their_mean_size": 8.3}}}, {"quantity": "the barrier to uniform reversal by the layered hexagonal structure, in meV per formula unit", "methods_and_checks": ["DFT, from structures that the learned potential PET-MAD proposed. Each semilocal functional has its own relaxations, and any other method is a single point on those of r²SCAN+rVV10. A film is a bulk cell, strained from its own composition's stress-free wurtzite phase. A barrier is its top over the starting state, so it leaves out the larger climb from any lower structure on the way. Barriers have no measured values. The nearest checks against measurements follow, for r²SCAN+rVV10. The steepest slope of a uniform reversal's energy against its polarisation, in stress-free cells, against alloy films' coercive fields: 4.0 times as large on 9 values (mark 50%). This missed our marks. In clamped AlScN it's 6 times. Films switch by nuclei and moving walls. That slope's relative changes, against those of coercive fields: the changes are 39% off; 12 of 14 go the right way. This met our marks."], "members": [{"member": "Ti", "r²SCAN+rVV10": 327.6, "r²SCAN": 335.3, "PBEsol": 292.2, "LDA": 289.2, "HSE06": 326.7}, {"member": "Zr", "r²SCAN+rVV10": 322.5, "r²SCAN": 328.8, "PBEsol": 284.6, "LDA": 286.5, "HSE06": 315.5}, {"member": "Hf", "r²SCAN+rVV10": 324.4, "r²SCAN": 331.8, "PBEsol": 290.7, "LDA": 291.7, "HSE06": 325.9}, {"member": "Si", "r²SCAN+rVV10": 504.7, "r²SCAN": 507.4, "PBEsol": 466.6, "LDA": 475.9, "HSE06": 502.9}], "agreement": {"margin": 2.0, "all methods": {"on_each_member's_sign": {"agree": 4, "disagree": 0}, "on_each_pair's_order": {"agree": 4, "disagree": 1, "too_close_to_tell": 1}}, "r²SCAN against r²SCAN+rVV10": {"on_each_member's_sign": {"agree": 4, "disagree": 0}, "on_each_pair's_order": {"agree": 5, "disagree": 0, "too_close_to_tell": 1}, "mean_difference": 6.03, "mean_absolute_difference_as_percent_of_the_mean_size": 1.6, "mean_absolute_difference_in_changes_between_members_as_percent_of_their_mean_size": 2.9}, "PBEsol against r²SCAN+rVV10": {"on_each_member's_sign": {"agree": 4, "disagree": 0}, "on_each_pair's_order": {"agree": 4, "disagree": 0, "too_close_to_tell": 2}, "mean_difference": -36.3, "mean_absolute_difference_as_percent_of_the_mean_size": 9.8, "mean_absolute_difference_in_changes_between_members_as_percent_of_their_mean_size": 2.9}, "LDA against r²SCAN+rVV10": {"on_each_member's_sign": {"agree": 4, "disagree": 0}, "on_each_pair's_order": {"agree": 4, "disagree": 1, "too_close_to_tell": 1}, "mean_difference": -34.0, "mean_absolute_difference_as_percent_of_the_mean_size": 9.2, "mean_absolute_difference_in_changes_between_members_as_percent_of_their_mean_size": 5.8}, "HSE06 against r²SCAN+rVV10": {"on_each_member's_sign": {"agree": 4, "disagree": 0}, "on_each_pair's_order": {"agree": 4, "disagree": 0, "too_close_to_tell": 2}, "mean_difference": -2.05, "mean_absolute_difference_as_percent_of_the_mean_size": 0.8, "mean_absolute_difference_in_changes_between_members_as_percent_of_their_mean_size": 4.8}}}, {"quantity": "the barrier on the lowest free path found, in meV per formula unit", "methods_and_checks": ["DFT, from structures that the learned potential PET-MAD proposed. Each semilocal functional has its own relaxations, and any other method is a single point on those of r²SCAN+rVV10. A film is a bulk cell, strained from its own composition's stress-free wurtzite phase. A barrier is its top over the starting state, so it leaves out the larger climb from any lower structure on the way. On a free path the rows of atoms needn't reverse in step, so its barrier depends on the cell's size. The main method is r²SCAN+rVV10. The other methods have only the saddle that is highest in the main one. Barriers have no measured values. The nearest checks against measurements follow, for r²SCAN+rVV10. The steepest slope of a uniform reversal's energy against its polarisation, in stress-free cells, against alloy films' coercive fields: 4.0 times as large on 9 values (mark 50%). This missed our marks. In clamped AlScN it's 6 times. Films switch by nuclei and moving walls. That slope's relative changes, against those of coercive fields: the changes are 39% off; 12 of 14 go the right way. This met our marks."], "members": [{"member": "Ti", "r²SCAN+rVV10": 74.2, "r²SCAN": 71.8, "PBEsol": 70.2, "LDA": 72.9, "HSE06": 70.8}, {"member": "Zr", "r²SCAN+rVV10": 65.6, "r²SCAN": 62.7, "PBEsol": 65.1, "LDA": 66.8, "HSE06": 62.6}, {"member": "Hf", "r²SCAN+rVV10": 71.1, "r²SCAN": 66.8, "PBEsol": 68.5, "LDA": 72.3, "HSE06": 66.5}, {"member": "Si", "r²SCAN+rVV10": 88.7, "r²SCAN": 85.1, "PBEsol": 86.7, "LDA": 89.8, "HSE06": 86.1}], "agreement": {"margin": 2.0, "all methods": {"on_each_member's_sign": {"agree": 4, "disagree": 0}, "on_each_pair's_order": {"agree": 5, "disagree": 0, "too_close_to_tell": 1}}, "r²SCAN against r²SCAN+rVV10": {"on_each_member's_sign": {"agree": 4, "disagree": 0}, "on_each_pair's_order": {"agree": 6, "disagree": 0}, "mean_difference": -3.3, "mean_absolute_difference_as_percent_of_the_mean_size": 4.4, "mean_absolute_difference_in_changes_between_members_as_percent_of_their_mean_size": 8.8}, "PBEsol against r²SCAN+rVV10": {"on_each_member's_sign": {"agree": 4, "disagree": 0}, "on_each_pair's_order": {"agree": 5, "disagree": 0, "too_close_to_tell": 1}, "mean_difference": -2.27, "mean_absolute_difference_as_percent_of_the_mean_size": 3.0, "mean_absolute_difference_in_changes_between_members_as_percent_of_their_mean_size": 15.3}, "LDA against r²SCAN+rVV10": {"on_each_member's_sign": {"agree": 4, "disagree": 0}, "on_each_pair's_order": {"agree": 5, "disagree": 0, "too_close_to_tell": 1}, "mean_difference": 0.55, "mean_absolute_difference_as_percent_of_the_mean_size": 1.6, "mean_absolute_difference_in_changes_between_members_as_percent_of_their_mean_size": 10.5}, "HSE06 against r²SCAN+rVV10": {"on_each_member's_sign": {"agree": 4, "disagree": 0}, "on_each_pair's_order": {"agree": 6, "disagree": 0}, "mean_difference": -3.4, "mean_absolute_difference_as_percent_of_the_mean_size": 4.5, "mean_absolute_difference_in_changes_between_members_as_percent_of_their_mean_size": 8.8}}}, {"quantity": "the polarisation that reverses by the layered hexagonal structure, in μC/cm²", "methods_and_checks": ["DFT, from structures that the learned potential PET-MAD proposed. Each semilocal functional has its own relaxations, and any other method is a single point on those of r²SCAN+rVV10. A film is a bulk cell, strained from its own composition's stress-free wurtzite phase. The nearest checks against measurements follow, for r²SCAN+rVV10. The polarisation, against the remanent one of AlScN, AlBN, AlYN, AlGdN, GaScN and ZnMgO films: 7% off on 15 values (mark 10%); the changes are 37% off; 6 of 6 go the right way. This met our marks."], "members": [{"member": "Ti", "r²SCAN+rVV10": 129.8, "r²SCAN": 129.7, "PBEsol": 128.8, "LDA": 130.6}, {"member": "Zr", "r²SCAN+rVV10": 121.0, "r²SCAN": 121.1, "PBEsol": 119.8, "LDA": 121.1}, {"member": "Hf", "r²SCAN+rVV10": 122.5, "r²SCAN": 122.6, "PBEsol": 121.6, "LDA": 123.1}, {"member": "Si", "r²SCAN+rVV10": 139.2, "r²SCAN": 138.9, "PBEsol": 138.3, "LDA": 140.6}], "agreement": {"margin": 0.3, "all methods": {"on_each_member's_sign": {"agree": 4, "disagree": 0}, "on_each_pair's_order": {"agree": 6, "disagree": 0}}, "r²SCAN against r²SCAN+rVV10": {"on_each_member's_sign": {"agree": 4, "disagree": 0}, "on_each_pair's_order": {"agree": 6, "disagree": 0}, "mean_difference": -0.05, "mean_absolute_difference_as_percent_of_the_mean_size": 0.1, "mean_absolute_difference_in_changes_between_members_as_percent_of_their_mean_size": 2.3}, "PBEsol against r²SCAN+rVV10": {"on_each_member's_sign": {"agree": 4, "disagree": 0}, "on_each_pair's_order": {"agree": 6, "disagree": 0}, "mean_difference": -1.0, "mean_absolute_difference_as_percent_of_the_mean_size": 0.8, "mean_absolute_difference_in_changes_between_members_as_percent_of_their_mean_size": 1.6}, "LDA against r²SCAN+rVV10": {"on_each_member's_sign": {"agree": 4, "disagree": 0}, "on_each_pair's_order": {"agree": 6, "disagree": 0}, "mean_difference": 0.725, "mean_absolute_difference_as_percent_of_the_mean_size": 0.6, "mean_absolute_difference_in_changes_between_members_as_percent_of_their_mean_size": 6.6}}}]}